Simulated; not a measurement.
{"formula": "InBr2Cl", "space_group": "C2", "property": "effective masses", "method": {"name": "r²SCAN+rVV10 without spin–orbit coupling or phonons, as the bare bands' conductivity masses, averaged over each edge's carriers at 300 K", "program": "The DFT code and BoltzTraP2 26.3.1", "known_error": "In our tests against HSE06 with spin–orbit coupling, r²SCAN's mean masses were 8% off for the electrons of 12 semiconductors and 13% off for the holes of nine, which were mostly too light."}, "notes": ["The layers lie in the ab plane.", "A carrier's mass is the harmonic mean over directions.", "The distance to the next band is the least at one k-point, among the states within 0.1 eV of the edge.", "Spin–orbit coupling on its heavy atoms can change the masses markedly.", "Coordinates of k are in the reciprocal axes of the conventional cell.", "The remaining notes are on the crystal's structure and ground state.", "The gap of a halide in r²SCAN+rVV10 is typically 25 to 35% too narrow, by our tests."], "values": {"electron_mass_mₑ": 0.46, "electron_masses_by_direction_mₑ": {"at 8° from [101]": 0.39, "at 8° from [10−1]": 0.48, "along b": 0.53}, "electron_mass_within_layers_mₑ": 0.49, "electron_density_of_states_mass_mₑ": 0.44, "effective_density_of_conduction_states_at_300_K_per_cm3": 7.4e+18, "conduction_bottom_at": "Γ", "distance_to_the_next_conduction_band_eV": 0.49, "hole_mass_mₑ": 1.6, "hole_masses_by_direction_mₑ": {"along [101]": 0.72, "along b": 3.2, "along [10−1]": 8.0}, "hole_mass_within_layers_mₑ": 2.2, "hole_density_of_states_mass_mₑ": 2.4, "effective_density_of_valence_states_at_300_K_per_cm3": 9.4e+19, "valence_top_at": "zone-boundary point k = (0, 1, 0)", "distance_to_the_next_valence_band_eV": 0.05}, "structure": {"cell": {"a": 6.572, "b": 11.563, "c": 6.534, "beta": 108.16}, "sites": [["In", "2a", 0, 0, 0], ["In", "2a", 0, 0.3336, 0], ["Br", "4c", 0.232, 0.1653, 0.2519], ["Br", "4c", 0.2506, 0.3394, 0.748], ["Cl", "4c", 0.2466, 0.4878, 0.2276]], "relaxed_in": "r²SCAN+rVV10", "starting_structure": "a calculated one from the Open Quantum Materials Database"}, "ground_state": {"method": "r²SCAN+rVV10", "program": "dft", "energy_above_hull_meV_per_atom": 3, "magnetic_order": "none"}, "run_times": {"this_property": ["r²SCAN+rVV10 single point with band energies, 5 runs (8 atoms, 36 k-points): from 6 s (bands at 77 k-points) to 26 s (bands at 320 k-points) on 16 vCPUs, summing to 77 s.", "BoltzTraP2, band interpolation and Boltzmann transport (8 atoms, 7 bands, 597 irreducible k-points): 9 s on 4 vCPUs (AMD EPYC).", "Together these used 21 vCPU-minutes."]}}